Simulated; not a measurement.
{"formula": "TiFe2Pt3", "space_group": "Pmmm", "property": "orbital make-up of the electronic states", "method": {"name": "r²SCAN, with Löwdin's projections of the states", "program": "our DFT code", "known_error": "In our tests on 61 crystals, our DFT code and VASP agreed within 0.05 eV on a centre and 1 point on a share nine times in ten, but another choice of orbitals often changes a share by 10 to 60% of itself, and typically moves a centre by 0.1 eV, or by 0.3 for an early metal's d and 0.7 for a metal's p."}, "notes": ["Our DFT code projects the states on free atoms' orbitals, made orthogonal by Löwdin's method, and our own script averages over energy, so counts and shares are approximate.", "A shell's centre is the mean energy of the middle 80% of its filled states, over all its element's atoms, and its marks are the means around their 10% and 90% points. Its count includes its share of the bonds, so a formally empty shell has one too.", "Energies are from the Fermi level, and states are counted down to −12 eV, or −17 for Ti 3d. A shell may have gaps between its marks, so its centre is a mean and needn't be a level. Weight in a distant band can pull a mark far out, and the centre too.", "Densities of states are of both spins, and are converged to about 5%, except beside narrow peaks and in dips. Those at the Fermi level are averaged over about 0.1 eV, so beside a steep edge they take in its tail.", "The rest of the states lies in shells that aren't named, such as most elements' outer s, or in no orbital, as between the atoms. Most metals' empty p shells aren't projected on, so their neighbours' counts and shares take in part of that weight.", "These states are calculated without spin–orbit coupling, which would split Pt 5d.", "The remaining notes are on the crystal's structure and ground state.", "r²SCAN puts the magnetic metals Cr, Fe and Co too low in energy beside many of their compounds, so one that has been made can seem unstable, most of all where that element is among its competing phases.", "r²SCAN can give a metal moments that are too large, or that the real one lacks, and can choose the wrong order."], "values": {"filled_shells": {"Ti 3d": {"electrons_per_atom": 2.8, "centre_eV": -2.52, "lower_mark_eV": -5.7, "upper_mark_eV": -0.4}, "Fe 3d": {"electrons_per_atom": 6.6, "centre_eV": -3.23, "lower_mark_eV": -5.5, "upper_mark_eV": -0.8}, "Pt 5d": {"electrons_per_atom": 9.0, "centre_eV": -4.03, "lower_mark_eV": -6.1, "upper_mark_eV": -1.8}}, "states_at_the_fermi_level_per_eV_per_atom": 0.47, "mean_states_per_eV_per_atom_in_ranges_from_the_fermi_level": {"−1.5 to 0 eV": 0.73, "−0.3 to 0 eV": 0.55, "0 to 0.3 eV": 0.47, "0 to 1.5 eV": 0.88}, "shares_at_the_fermi_level_percent": {"Fe 3d": 36, "Ti 3d": 26, "Pt 5d": 20, "the rest": 17}, "states_at_the_fermi_level_per_eV_per_atom_of_its_element": {"Ti 3d": 0.73, "Fe 3d": 0.51, "Pt 5d": 0.19}}, "structure": {"cell": {"a": 2.772, "b": 3.773, "c": 8.224}, "sites": [["Ti", "1a", 0, 0, 0], ["Fe", "2q", 0, 0, 0.3442], ["Pt", "1h", 0.5, 0.5, 0.5], ["Pt", "2t", 0.5, 0.5, 0.1704]], "relaxed_in": "r²SCAN", "starting_structure": "a calculated one from the Alexandria database"}, "ground_state": {"method": "r²SCAN", "program": "our DFT code", "energy_above_hull_meV_per_atom": 30, "magnetic_order": "ferrimagnetic"}, "notes_on_the_results": {"notes": ["Within 1.5 eV of the Fermi level the density of states, per eV and atom and averaged over about 0.1 eV, is highest (1.25) at the upper end of that range. Within 1.5 eV of the Fermi level it is lowest (0.45) at +0.10 eV."]}, "run_times": {"this_property": ["Our DFT code, r²SCAN single point with density of states (6 atoms, 650 k-points, 3,264-point k-mesh for the density of states, spin-polarised): 65 s on 16 vCPUs (Intel Xeon)."]}}